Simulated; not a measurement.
{"formula": "BaMnCl6", "space_group": "C2/c", "property": "magnetic ordering temperature, exchange couplings and magnons", "method": {"name": "r²SCAN+U+rVV10 (U = 1.7 eV on Mn) fit to collinear orders' energies, with a classical Monte Carlo", "program": "The DFT code and UppASD 6.0.2", "known_error": "On oxides and fluorides with a U it was mostly too low, and came within a quarter of the measured ordering temperature for 7 of 9 in our first test but only 1 of 11 in a second, where it gave 0.1 to 2 times the measured one, and it was far too high for a ferromagnetic iodide."}, "notes": ["These values belong to the calculated collinear order, which may well not be the real one, and another order would have others.", "The couplings are from the energies of collinear orders, with the relaxed crystal held. 14 runs were made, in cells of up to 32 atoms. The k-meshes have 12 to 24 points.", "The Curie–Weiss temperature is much rougher than an ordering temperature, and can have the wrong sign where couplings compete.", "A coupling's neighbours are the number of such pairs that an atom of its first site has, on average.", "With the same couplings, quantum spins S would have mean-field and Curie–Weiss temperatures (S + 1)/S times as large as these classical ones.", "With a U the couplings and magnons may still be too strong. Classical spins order too low, which can hide that in the temperature.", "The remaining notes are on the crystal's structure and ground state.", "In our tests on five chlorides and bromides, the gap in r²SCAN with a U was up to 1.5 eV too narrow.", "r²SCAN+U+rVV10 can choose the wrong magnetic order, or give one to a crystal that really has none."], "caution": "The crystal's structure or ground state is in some doubt; see the notes after the results.", "structure": {"cell": {"a": 9.534, "b": 8.652, "c": 10.222, "beta": 91.07}, "sites": [["Ba", "4e", 0, 0.5253, 0.25], ["Mn", "4c", 0.25, 0.25, 0], ["Cl", "8f", 0.0215, 0.1967, 0.9499], ["Cl", "8f", 0.2042, 0.2288, 0.2197], ["Cl", "8f", 0.2, 0.5095, 0.0031]], "relaxed_in": "r²SCAN+U+rVV10 (U = 1.7 eV on Mn)", "starting_structure": "a calculated one from the Alexandria database"}, "values": {"curie_temperature_K": 11, "mean_field_temperature_K": 16, "curie_weiss_temperature_K": 16, "model_keeps_the_order": true, "magnon_bandwidth_meV": 5.4, "spin_wave_stiffness_meV_Å2": 17, "exchange_stiffness_pJ_per_m": 0.1, "mean_spins_with_what_they_induce_μB": {"Mn": 3.0}, "chief_couplings": [{"pair": "Mn–Mn", "distance_Å": 6.44, "neighbours": 2, "J_meV": 1.17}, {"pair": "Mn–Mn", "distance_Å": 6.44, "neighbours": 2, "J_meV": 0.44}, {"pair": "Mn–Mn", "distance_Å": 6.7, "neighbours": 4, "J_meV": -0.01}, {"pair": "Mn–Mn", "distance_Å": 6.92, "neighbours": 2, "J_meV": 0.13}, {"pair": "Mn–Mn", "distance_Å": 7.05, "neighbours": 2, "J_meV": 0.26}, {"pair": "Mn–Mn", "distance_Å": 8.65, "neighbours": 2, "J_meV": 0.12}]}, "ground_state": {"method": "r²SCAN+U+rVV10", "program": "dft", "energy_above_hull_meV_per_atom": 0, "magnetic_order": "ferromagnetic", "kind_of_order_is_decided_in_this_method": false}, "notes_on_the_results": {"notes": ["They are fitted to E = −Σ J e·e over pairs of unit vectors, so a positive J favours parallel spins. There are 6 couplings, out to 8.7 Å, which take in those of longer bonds. The fit misses the energies by 0.00 meV per spin, where those energies span 4.0 meV per spin.", "All of one atom's couplings add up to: Mn +4.21 meV.", "In the model this order is stable against every small turn, so no spiral, canting or other order lies lower.", "The magnons are from linear spin-wave theory without anisotropy. Their stiffness is the geometric mean of three principal values that run from 6.3 to 31 meV Å².", "The remaining notes are on the crystal's structure and ground state.", "The magnetic order is undecided, since the lowest states are too close to rank with confidence.", "The gap depends on the order: in r²SCAN+U+rVV10 and on the same k-points, another state, with opposed spins and no net moment, has a gap that is 0.08 eV wider."]}, "run_times": {"this_property": ["r²SCAN+U+rVV10 single point, 13 runs (spin-polarised): from 13 s (16 atoms, 24 k-points) to 34 s (32 atoms, 12 k-points) on 16 vCPUs, summing to 4.4 min.", "r²SCAN+U+rVV10 single point (16 atoms, 24 k-points, spin-polarised): 27 s on 4 vCPUs (Intel Xeon).", "UppASD, classical Heisenberg Monte Carlo temperature scan with the model's ground state and spin waves (2 spins and 14 couplings per cell, supercells of some thousands of spins): 17 s on 16 vCPUs (AMD EPYC).", "Together these used 77 vCPU-minutes."]}}